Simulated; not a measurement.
{"material": "amorphous SiO₂/largely crystalline HfO₂ with an oxide layer of 50% Ag and 50% Sr, at 10.9×10¹⁴ cations/cm²", "family": "thinner and thicker dipole layers between amorphous silica and largely crystalline hafnia", "design": {"dopant": "Ag", "codopant": "Sr", "share": 50, "cations": 12}, "added_cations_1e14_per_cm2": {"Ag": 5.44, "Sr": 5.44}, "method": "Learned potentials made this structure. NEP89 quenched the two films, and PET-MAD relaxed them, and then, with every mass set to 25 u, melted the middle of the stack at 5000 K, held it at 3200 K for 4.5 ps, cooled it to 1400 K in 9 ps and then to 100 K, and relaxed it. r²SCAN at 500 eV (PAW, Γ point, dipole correction) then relaxed it for up to 12 steps, towards 0.12 eV/Å. Atoms tagged 0 stayed where the potentials put them, and those tagged 2 moved as one body. The undoped stacks' and crystalline oxides' values were calculated beforehand in the DFT code, with the same PAW files. A threshold shift is the vacuum step of a blank, which is the same stack with a layer of HfO₂, less this stack's. The blank's layer has as many cations as this one. What HSE06 adds to the blank is taken from a blank with eight. No cell was tested for whether bonds still join the silica to the hafnia.", "check_against_measurements": "At this dose the method failed its check. With La, Al and Y, mean shifts from the blank were 0.37 V off, where predicting no shift gives 0.29, though the three came out in the measured order. From the stack with no layer, which wasn't the check's zero, they were 0.20 V off. The measured values were interpolated or scaled from other doses, and the other elements and quantities are unchecked at this one. No measured shift was compared for Ag. Measured with Sr alone, in other stacks: the most negative of five caps of unknown dose (Kirsch et al., Applied Physics Letters, 2008), whose shifts were 0.25 to 0.6 V in size (Sivasubramani et al., VLSI Symposium 2007).", "limits": "There is no silicon channel, gate metal or fixed charge, and the layer was put at the interface by hand. The potentials have no explicit long-range electrostatics. PET-MAD's energies favour large dipoles more than r²SCAN's do, so it probably exaggerates differences between layers. The slab's free faces can set its gap. The melt's height is fixed by an assumed volume for each oxide, which the added thickness mostly repeats.", "note": "This is one small glass. Its step scatters from glass to glass by 0.6 to 1.2 V, depending on the layer, so only the mean of many is a prediction. A state's shares are as the DFT code divides it among the atoms, and another division would give other shares.", "zero_of_the_shifts": "The blank only adds HfO₂ to HfO₂, which should shift nothing, yet its vacuum step lies 0.41 ± 0.05 V from that of the stack with no layer, for an unknown cause. So the zero of these shifts is unsure by about that much, and those from the blank were mostly more negative than the measured ones.", "threshold_shift_of_all_cells_V": {"mean": -1.502, "standard_error": 0.084, "cells": 121, "mean_from_the_stack_with_no_layer": -1.075}, "left_out_of_the_mean_because": "the gap was under 0.2 eV", "r2SCAN": {"vacuum_step_hafnia_less_silica_eV": -0.648, "slab_gap_eV": 0.094, "highest_filled_state_shares": {"O": 0.47, "Si": 0.01, "Hf": 0.02, "Ag": 0.5, "Sr": 0.01}, "lowest_empty_state_shares": {"O": 0.52, "Si": 0.01, "Hf": 0.01, "Ag": 0.45, "Sr": 0.01}, "threshold_shift_V": -1.229, "largest_force_left_eV_per_angstrom": 0.119, "dopants": {"Ag": {"effective_coordination_number": 2.25, "oxygen_bond_angstrom": 2.295, "share_of_its_oxygens_on_Si": 0.55, "share_of_its_oxygens_on_Hf": 0.45}, "Sr": {"effective_coordination_number": 5.8, "oxygen_bond_angstrom": 2.558, "share_of_its_oxygens_on_Si": 0.54, "share_of_its_oxygens_on_Hf": 0.46}}, "Si_O_Si_bridges": 44, "oxygens_on_one_Si": 8, "O_O_bonds": 0}, "structure_from_the_learned_potentials": {"cell_angstrom": [10.5, 10.5, 30.0], "elements": "O O O O O O Si O O O O Si O Si O O O O O O Si Si O O O Si O O Si Si O O Si O O O Si Si O O O Si O Si O Si O O O O O Si Si Si O O Si Si O Si O Si O Si O O O Si O O O Si O O O Hf O O O Hf Hf Hf O O O Hf Hf O O O O O O O O O O O Hf O O Hf O Hf O Hf O O Hf Hf O O Hf O O Hf Hf Hf O O O O O Hf Hf Hf O O O O O O Hf O O O Hf Hf O O Hf Hf O O Ag O Sr O Ag O Sr O Sr Ag Sr O O Sr Ag Ag O O Sr O Ag", "tags": "100011010110110101000100011010111101001101001011100110001101101100100010121122221211212212122221111112212112212121122112222121111212211211122212111111111111111111111", "positions_angstrom": [[10.471, 4.819, 12.848], [0.661, 9.747, 8.223], [6.392, 0.08, 5.958], [7.056, 6.276, 7.848], [10.257, 1.34, 12.625], [6.729, 4.054, 9.612], [3.548, 4.322, 8.469], [2.325, 0.755, 12.451], [1.014, 5.761, 5.6], [1.455, 9.412, 10.755], [7.044, 9.629, 12.85], [2.032, 4.522, 5.899], [3.124, 7.555, 10.913], [6.595, 10.098, 9.841], [0.21, 8.219, 6.105], [8.627, 2.251, 9.572], [8.786, 9.761, 6.947], [3.687, 5.359, 9.645], [6.623, 9.384, 8.372], [3.448, 2.837, 9.117], [7.683, 5.137, 8.778], [5.486, 9.35, 12.457], [4.848, 4.446, 7.5], [6.923, 8.059, 6.022], [3.56, 4.6, 5.247], [10.352, 6.022, 9.582], [5.071, 5.678, 11.743], [0.083, 6.417, 8.011], [1.503, 10.359, 9.479], [8.781, 2.547, 7.972], [8.036, 9.672, 10.47], [2.537, 5.271, 11.996], [3.28, 0.716, 13.789], [4.578, 10.371, 13.267], [0.452, 0.403, 5.844], [1.7, 3.034, 11.776], [10.4, 6.648, 6.401], [6.131, 1.59, 6.525], [0.608, 4.687, 10.149], [9.455, 8.463, 12.477], [1.228, 3.154, 5.45], [1.042, 4.524, 11.741], [7.602, 1.926, 7.084], [0.953, 1.858, 6.411], [0.487, 7.125, 10.556], [5.069, 4.354, 5.893], [8.75, 5.849, 9.777], [5.404, 9.535, 10.827], [6.933, 5.935, 13.734], [2.431, 1.623, 7.02], [10.278, 2.245, 7.465], [1.05, 1.55, 11.747], [7.183, 2.573, 10.313], [3.51, 1.493, 8.212], [5.62, 2.829, 5.573], [5.017, 1.381, 7.678], [8.072, 8.775, 11.839], [6.169, 6.644, 12.554], [8.871, 6.285, 5.915], [3.627, 6.063, 11.086], [0.924, 1.222, 10.14], [7.275, 6.494, 6.256], [7.201, 7.385, 11.533], [1.589, 7.958, 11.409], [2.263, 4.556, 7.511], [8.531, 4.134, 7.84], [6.357, 1.217, 9.826], [10.399, 9.663, 6.777], [6.222, 5.468, 5.501], [3.064, 0.186, 9.022], [1.53, 7.884, 13.0], [7.186, 9.444, 6.837], [7.301, 4.206, 20.275], [4.065, 10.358, 24.741], [0.29, 9.723, 17.668], [9.483, 7.887, 20.622], [9.301, 2.711, 22.739], [7.561, 7.917, 24.695], [7.567, 10.36, 24.744], [5.812, 3.958, 24.323], [5.765, 2.956, 20.573], [7.564, 1.3, 23.218], [6.136, 9.65, 19.98], [7.564, 1.681, 21.034], [4.062, 2.665, 24.69], [0.379, 0.205, 19.418], [4.067, 6.545, 23.217], [9.314, 0.181, 22.93], [2.593, 6.648, 18.788], [4.061, 5.108, 24.749], [2.286, 1.231, 19.145], [2.307, 2.704, 22.738], [0.567, 5.104, 24.753], [9.309, 7.958, 22.738], [5.816, 0.182, 22.926], [5.995, 4.487, 17.508], [8.015, 6.574, 16.663], [5.769, 6.648, 18.944], [2.275, 2.738, 20.545], [7.576, 7.084, 21.078], [7.872, 9.84, 17.618], [5.817, 9.21, 24.316], [5.81, 2.708, 22.735], [4.112, 5.433, 17.922], [7.562, 5.109, 24.753], [9.184, 3.152, 20.221], [4.054, 10.326, 17.611], [0.557, 2.662, 24.694], [9.311, 3.959, 24.328], [5.674, 7.774, 20.568], [5.816, 5.429, 22.933], [4.093, 1.493, 21.126], [7.564, 6.548, 23.223], [4.1, 6.598, 21.186], [3.759, 8.92, 20.236], [2.318, 9.207, 24.316], [0.568, 6.542, 23.221], [7.585, 0.376, 19.246], [8.988, 9.047, 15.239], [2.323, 7.954, 22.731], [7.557, 2.666, 24.696], [4.071, 7.915, 24.689], [9.315, 5.432, 22.941], [2.336, 7.502, 20.566], [4.064, 1.296, 23.216], [9.333, 8.325, 17.014], [0.536, 6.607, 21.129], [0.932, 8.954, 20.252], [0.605, 1.428, 21.13], [0.572, 7.913, 24.688], [9.045, 9.777, 20.163], [2.316, 5.426, 22.931], [9.315, 9.211, 24.321], [3.909, 6.6, 16.309], [9.177, 7.059, 18.858], [0.565, 10.354, 24.747], [7.527, 5.606, 18.367], [4.31, 0.164, 19.463], [9.003, 4.219, 18.453], [2.312, 0.178, 22.927], [0.563, 1.294, 23.22], [2.313, 3.958, 24.323], [9.322, 1.587, 18.974], [5.817, 7.957, 22.731], [6.002, 6.634, 15.689], [3.999, 3.847, 20.005], [3.528, 1.961, 16.652], [3.958, 2.169, 14.098], [8.05, 0.538, 15.739], [5.837, 1.629, 19.014], [0.649, 5.297, 17.974], [2.804, 4.11, 17.395], [2.468, 8.633, 16.931], [6.369, 1.811, 14.015], [9.371, 6.581, 14.131], [0.653, 3.824, 20.103], [5.114, 7.857, 12.985], [0.282, 9.838, 13.945], [2.805, 6.871, 14.459], [7.238, 3.097, 16.275], [0.36, 7.205, 16.314], [2.495, 0.117, 15.04], [4.318, 3.127, 11.88], [6.806, 2.731, 11.848], [8.935, 2.53, 13.949]]}, "structure_after_r2SCAN": {"cell_angstrom": [10.5, 10.5, 30.0], "elements": "O O O O O O Si O O O O Si O Si O O O O O O Si Si O O O Si O O Si Si O O Si O O O Si Si O O O Si O Si O Si O O O O O Si Si Si O O Si Si O Si O Si O Si O O O Si O O O Si O O O Hf O O O Hf Hf Hf O O O Hf Hf O O O O O O O O O O O Hf O O Hf O Hf O Hf O O Hf Hf O O Hf O O Hf Hf Hf O O O O O Hf Hf Hf O O O O O O Hf O O O Hf Hf O O Hf Hf O O Ag O Sr O Ag O Sr O Sr Ag Sr O O Sr Ag Ag O O Sr O Ag", "tags": "100011010110110101000100011010111101001101001011100110001101101100100010121122221211212212122221111112212112212121122112222121111212211211122212111111111111111111111", "positions_angstrom": [[10.472, 4.848, 12.86], [0.661, 9.747, 8.223], [6.392, 0.08, 5.958], [7.056, 6.276, 7.848], [10.377, 1.438, 12.558], [6.723, 4.061, 9.603], [3.548, 4.322, 8.469], [2.488, 0.892, 12.241], [1.014, 5.761, 5.6], [1.406, 9.497, 10.772], [7.141, 9.734, 12.818], [2.032, 4.522, 5.899], [3.099, 7.61, 10.763], [6.631, 10.131, 9.819], [0.21, 8.219, 6.105], [8.659, 2.271, 9.577], [8.786, 9.761, 6.947], [3.742, 5.298, 9.702], [6.623, 9.384, 8.372], [3.448, 2.837, 9.117], [7.683, 5.137, 8.778], [5.573, 9.54, 12.451], [4.848, 4.446, 7.5], [6.923, 8.059, 6.022], [3.56, 4.6, 5.247], [10.328, 6.063, 9.574], [5.044, 5.851, 11.814], [0.083, 6.417, 8.011], [1.496, 10.398, 9.459], [8.781, 2.547, 7.972], [8.074, 9.689, 10.426], [2.507, 5.404, 11.992], [3.378, 0.934, 13.622], [4.743, 10.662, 13.201], [0.452, 0.403, 5.844], [1.756, 3.148, 11.705], [10.4, 6.648, 6.401], [6.131, 1.59, 6.525], [0.592, 4.748, 10.154], [9.52, 8.499, 12.4], [1.228, 3.154, 5.45], [1.052, 4.604, 11.734], [7.602, 1.926, 7.084], [0.953, 1.858, 6.411], [0.464, 7.198, 10.501], [5.069, 4.354, 5.893], [8.731, 5.87, 9.783], [5.448, 9.596, 10.82], [6.826, 6.183, 13.907], [2.431, 1.623, 7.02], [10.278, 2.245, 7.465], [1.138, 1.656, 11.637], [7.221, 2.6, 10.306], [3.51, 1.493, 8.212], [5.62, 2.829, 5.573], [5.017, 1.381, 7.678], [8.119, 8.833, 11.818], [6.109, 6.831, 12.64], [8.871, 6.285, 5.915], [3.618, 6.146, 11.07], [0.956, 1.31, 10.044], [7.275, 6.494, 6.256], [7.212, 7.442, 11.615], [1.586, 8.008, 11.339], [2.263, 4.556, 7.511], [8.531, 4.134, 7.84], [6.387, 1.252, 9.823], [10.399, 9.663, 6.777], [6.222, 5.468, 5.501], [3.064, 0.186, 9.022], [1.593, 7.902, 12.929], [7.186, 9.444, 6.837], [7.593, 4.728, 20.187], [4.361, 10.854, 24.437], [0.591, 10.228, 17.347], [9.809, 8.435, 20.362], [9.597, 3.207, 22.436], [7.857, 8.414, 24.392], [7.863, 10.856, 24.44], [6.108, 4.455, 24.02], [6.082, 3.43, 20.325], [7.86, 1.796, 22.915], [6.413, 10.208, 19.672], [7.868, 2.17, 20.744], [4.359, 3.161, 24.387], [0.66, 0.706, 19.107], [4.363, 7.041, 22.914], [9.61, 0.677, 22.626], [2.872, 7.09, 18.54], [4.358, 5.604, 24.445], [2.551, 1.737, 18.859], [2.603, 3.201, 22.435], [0.863, 5.601, 24.45], [9.605, 8.455, 22.434], [6.112, 0.678, 22.623], [6.338, 5.022, 17.507], [8.288, 6.883, 16.564], [6.003, 7.241, 18.66], [2.563, 3.24, 20.272], [7.868, 7.517, 20.643], [8.158, 10.289, 17.366], [6.113, 9.706, 24.012], [6.106, 3.204, 22.432], [4.332, 5.708, 17.964], [7.858, 5.606, 24.449], [9.556, 3.582, 20.09], [4.279, 10.859, 17.268], [0.853, 3.159, 24.39], [9.607, 4.456, 24.024], [5.929, 8.36, 20.279], [6.112, 5.925, 22.63], [4.39, 2.019, 20.797], [7.86, 7.044, 22.92], [4.391, 7.138, 20.88], [4.032, 9.45, 19.861], [2.614, 9.703, 24.012], [0.864, 7.038, 22.917], [7.885, 0.911, 18.94], [9.067, 9.28, 15.035], [2.619, 8.45, 22.428], [7.853, 3.162, 24.392], [4.367, 8.412, 24.385], [9.612, 5.928, 22.637], [2.63, 8.035, 20.292], [4.36, 1.792, 22.912], [9.632, 8.81, 16.814], [0.834, 7.128, 20.824], [1.212, 9.471, 19.966], [0.852, 1.965, 20.809], [0.869, 8.409, 24.384], [9.34, 10.298, 19.868], [2.612, 5.923, 22.627], [9.611, 9.707, 24.017], [4.278, 6.757, 16.098], [9.526, 7.561, 18.594], [0.861, 10.85, 24.443], [7.866, 6.152, 18.569], [4.603, 0.704, 19.105], [9.3, 4.743, 18.416], [2.608, 0.675, 22.624], [0.859, 1.791, 22.917], [2.609, 4.454, 24.02], [9.633, 2.107, 18.7], [6.113, 8.453, 22.428], [6.341, 6.781, 15.97], [4.33, 4.414, 19.751], [3.192, 2.291, 16.366], [3.923, 2.435, 13.939], [8.14, 0.826, 15.398], [6.162, 2.164, 18.721], [0.881, 5.79, 17.788], [2.98, 4.485, 17.323], [2.818, 8.987, 16.657], [6.4, 2.423, 14.078], [9.459, 6.757, 14.112], [0.981, 4.359, 19.925], [5.107, 8.086, 13.029], [0.431, 9.927, 13.761], [2.971, 6.949, 14.349], [7.455, 3.345, 16.378], [0.633, 7.664, 16.075], [2.561, 0.296, 14.833], [4.369, 3.202, 11.67], [6.865, 2.802, 11.838], [9.062, 2.934, 13.688]]}, "run_times": ["melt and quench of 2 cells with the learned potential PET-MAD, 64 runs (165 atoms): 2,866 to 7,043 s each on 4 vCPUs (AMD EPYC, Intel Xeon).", "r²SCAN relaxation, 124 runs (165 atoms): 115 to 1,288 s each on 16 vCPUs (AMD EPYC, Intel Xeon).", "HSE06 single point, 4 runs (165 atoms): 513 to 999 s each on 16 vCPUs (AMD EPYC, Intel Xeon)."]}